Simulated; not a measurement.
{"formula": "Y2MgZn3Ga4", "space_group": "P-4m2", "property": "electric field gradients and quadrupole couplings", "method": {"name": "r²SCAN", "program": "dft", "known_error": "In our tests on 74 crystals, 83 quadrupole couplings of various elements lay typically 10% from the measured ones, and within 25% four times in five, though small ones can be far off."}, "notes": ["The gradients are for atoms at rest. Vzz is the tensor's principal value of largest size. A coupling is the size of eQVzz/h, for the isotope's tabulated quadrupole moment Q (Stone, IAEA, INDC(NDS)-0833, 2021). A site's number counts its element's sites in the structure's order."], "caution": "Some of these results are doubtful; see the notes after them.", "values": {"sites": {"Y": {"Vzz_1e21_V_per_m2": 4.34, "asymmetry": 0.41}, "Mg": {"Vzz_1e21_V_per_m2": -0.81, "asymmetry": 0.0, "isotope": "25Mg", "quadrupole_coupling_size_MHz": 3.89, "highest_NQR_line_MHz": 1.17}, "Zn1": {"Vzz_1e21_V_per_m2": -0.71, "asymmetry": 0.0, "isotope": "67Zn", "quadrupole_coupling_size_MHz": 2.08, "highest_NQR_line_MHz": 0.625}, "Zn2": {"Vzz_1e21_V_per_m2": -1.28, "asymmetry": 0.16, "isotope": "67Zn", "quadrupole_coupling_size_MHz": 3.77, "highest_NQR_line_MHz": 1.13}, "Ga1": {"Vzz_1e21_V_per_m2": -6.57, "asymmetry": 0.0, "Vzz_axis": "along c", "isotope": "69Ga", "quadrupole_coupling_size_MHz": 27.2, "highest_NQR_line_MHz": 13.6}, "Ga2": {"Vzz_1e21_V_per_m2": -7.22, "asymmetry": 0.0, "Vzz_axis": "along c", "isotope": "69Ga", "quadrupole_coupling_size_MHz": 29.8, "highest_NQR_line_MHz": 14.9}, "Ga3": {"Vzz_1e21_V_per_m2": 2.31, "asymmetry": 0.53, "Vzz_axis": "at right angles to c", "isotope": "69Ga", "quadrupole_coupling_size_MHz": 9.56, "highest_NQR_line_MHz": 5.0}}}, "structure": {"cell": {"a": 4.114, "c": 11.012}, "sites": [["Y", "2g", 0, 0.5, 0.2596], ["Mg", "1a", 0, 0, 0], ["Zn", "1b", 0.5, 0.5, 0], ["Zn", "2g", 0, 0.5, 0.6359], ["Ga", "1c", 0.5, 0.5, 0.5], ["Ga", "1d", 0, 0, 0.5], ["Ga", "2g", 0, 0.5, 0.8525]], "relaxed_in": "r²SCAN", "starting_structure": "a calculated one from the Alexandria database"}, "ground_state": {"method": "r²SCAN", "program": "dft", "energy_above_hull_meV_per_atom": 48, "magnetic_order": "none"}, "notes_on_the_results": {"notes": ["By Löwdin's projections, Ga1's p orbital along the axis of Vzz holds 1.09 electrons, and the two across it 0.80 each on average; Ga2's p orbital along the axis of Vzz holds 1.10 electrons, and the two across it 0.80 each on average; Ga3's p orbital along the axis of Vzz holds 1.06 electrons, and the two across it 1.12 each on average. These counts move charge from anions to cations, so they compare only between sites with like neighbours, and to about 0.03 electron. In our tests such counts followed large changes of a gradient, but not always those of about 10%.", "At Y, Mg, Zn1 and Zn2, a coarser mesh of k-points may change the gradient by up to a quarter, or by 0.04 × 10²¹ V/m² where it is small."]}, "run_times": {"this_property": ["r²SCAN single point with electric field gradients (10 atoms, 2,000 k-points): 25 s on 16 vCPUs (AMD EPYC).", "r²SCAN single point with electric field gradients (10 atoms, 968 k-points): 49 s on 4 vCPUs (AMD EPYC).", "r²SCAN single point (10 atoms, 432 k-points): 35 s on 4 vCPUs (AMD EPYC).", "Together these used 12 vCPU-minutes."]}}